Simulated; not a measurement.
{"formula": "SrCaGa2Si2", "space_group": "P6_3/mmc", "property": "Bader charges", "method": {"name": "r²SCAN, with Bader's analysis of the density", "program": "our DFT code", "known_error": "In our tests on over 100 crystals, our DFT code's and VASP's mean charges of an element differed by 0.01 e in the median, and by about 0.3 e at most, in perchlorates, where our DFT code's match a calculation with all the electrons."}, "notes": ["A Bader charge is not an oxidation state: in a salt it's usually smaller, and in an alloy it also counts how the atoms share the space.", "Our own script averages the atoms' charges, and gives any maximum of the density on a bond between two like atoms of a non-metal or metalloid to those atoms.", "Electrons between the atoms, as in an electride, count as an atom's unless the density has a maximum there."], "structure": {"cell": {"a": 4.138, "c": 18.377}, "sites": [["Sr", "2b", 0, 0, 0.25], ["Ca", "2a", 0, 0, 0], ["Ga", "4f", "1/3", "2/3", 0.1272], ["Si", "4f", "1/3", "2/3", 0.6136]], "relaxed_in": "r²SCAN", "starting_structure": "a calculated one from the Open Quantum Materials Database"}, "values": {"mean_charges_e": {"Sr": 1.33, "Ca": 1.38, "Ga": -0.46, "Si": -0.89}, "mean_basin_volumes_Å3": {"Sr": 19.9, "Ca": 14.7, "Ga": 23.4, "Si": 27.5}}, "ground_state": {"method": "r²SCAN", "program": "our DFT code", "energy_above_hull_meV_per_atom": 7, "magnetic_order": "none"}, "run_times": {"this_property": ["Our DFT code, r²SCAN single point with Bader charges (12 atoms, 432 k-points): 24 s on 4 vCPUs (AMD EPYC)."]}}